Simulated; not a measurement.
{"formula": "Mg2Au2Al3", "space_group": "C2/m", "property": "electric field gradients and quadrupole couplings", "method": {"name": "r²SCAN", "program": "dft", "known_error": "These runs use's own PAW data, which differ from the ground state's."}, "notes": ["The gradients are for atoms at rest. Vzz is the tensor's principal value of largest size. A coupling is the size of eQVzz/h, for the isotope's tabulated quadrupole moment Q (Stone, IAEA, INDC(NDS)-0833, 2021). A site's number counts its element's sites in the structure's order.", "Spin–orbit coupling is left out, which can move the gradients at and beside Au. In our tests it moved some heavy elements' by next to nothing, and Bi's in Bi₂Se₃ by over half."], "caution": "Some of these results are doubtful; see the notes after them.", "structure": {"cell": {"a": 9.601, "b": 4.172, "c": 6.923, "beta": 114.05}, "sites": [["Mg", "4i", 0.3459, 0, 0.2009], ["Au", "4i", 0.3588, 0, 0.7851], ["Al", "2a", 0, 0, 0], ["Al", "4i", 0.1188, 0, 0.4435]], "relaxed_in": "r²SCAN", "starting_structure": "a calculated one from the Alexandria database"}, "values": {"sites": {"Mg": {"Vzz_1e21_V_per_m2": -1.14, "asymmetry": 0.64, "isotope": "25Mg", "quadrupole_coupling_size_MHz": 5.48, "highest_NQR_line_MHz": 1.54}, "Au": {"Vzz_1e21_V_per_m2": -10.7, "asymmetry": 0.17, "Vzz_axis": "along b", "isotope": "197Au", "quadrupole_coupling_size_MHz": 141, "highest_NQR_line_MHz": 70.8}, "Al1": {"Vzz_1e21_V_per_m2": 3.3, "asymmetry": 0.73, "isotope": "27Al", "quadrupole_coupling_size_MHz": 11.7, "highest_NQR_line_MHz": 3.24}, "Al2": {"Vzz_1e21_V_per_m2": -0.82, "asymmetry": 0.6, "isotope": "27Al", "quadrupole_coupling_size_MHz": 2.9, "highest_NQR_line_MHz": 0.819}}}, "ground_state": {"method": "r²SCAN", "program": "dft", "energy_above_hull_meV_per_atom": 53, "magnetic_order": "none"}, "notes_on_the_results": {"notes": ["By Löwdin's projections in the DFT code, Au's d orbitals hold 9.62 electrons, and dxy + dx²−y² − (dxz + dyz)/2 − dz² is +0.04, with z along the axis of Vzz. These counts move charge from anions to cations, so they compare only between sites with like neighbours, and to about 0.03 electron. A positive imbalance makes Vzz more positive, but uneven p orbitals, which aren't counted, often outweigh it.", "The gradient at Au is less sure than the known error says. Those of linear gold(I) were 11 to 38% too small, and those of square-planar gold(III) up to 1.9 mm/s off, most of all where the measured one is near zero.", "At Mg, Al1 and Al2, a coarser mesh of k-points may change the gradient by up to a quarter, or by 0.04 × 10²¹ V/m² where it is small."]}, "run_times": {"this_property": ["r²SCAN single point with electric field gradients (7 atoms, 3,200 k-points): 96 s on 4 vCPUs (Intel Xeon).", "r²SCAN single point with electric field gradients on a coarser k-mesh as a check (7 atoms, 1,536 k-points): 40 s on 4 vCPUs (Intel Xeon).", "r²SCAN single point (7 atoms, 720 k-points): 8 s on 16 vCPUs (AMD EPYC).", "Together these used 11 vCPU-minutes."]}}